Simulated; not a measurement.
{"formula": "SrLa8", "space_group": "I4/mmm", "property": "Bader charges", "method": {"name": "r²SCAN, with Bader's analysis of the density", "program": "our DFT code", "known_error": "In our tests on over 100 crystals, our DFT code's and VASP's mean charges of an element differed by 0.01 e in the median, and by about 0.3 e at most, in perchlorates, where our DFT code's match a calculation with all the electrons."}, "notes": ["Sites are numbered by element in the order of the structure's list, and are given only where an element's atoms differ by 0.05 e or more.", "A Bader charge is not an oxidation state: in a salt it's usually smaller, and in an alloy it also counts how the atoms share the space.", "Our own script averages the atoms' charges, and gives any maximum of the density on a bond between two like atoms of a non-metal or metalloid to those atoms.", "Electrons between the atoms, as in an electride, count as an atom's unless the density has a maximum there."], "structure": {"cell": {"a": 11.546, "c": 5.222}, "sites": [["Sr", "2a", 0, 0, 0], ["La", "8h", 0.3168, 0.3168, 0], ["La", "8i", 0.3357, 0, 0]], "relaxed_in": "r²SCAN", "starting_structure": "a calculated one from the Alexandria database"}, "values": {"mean_charges_e": {"Sr": 0.98, "La": -0.12}, "charges_of_unlike_sites_e": {"La1": -0.28, "La2": 0.04}, "mean_basin_volumes_Å3": {"Sr": 26.2, "La": 40.2}, "electrons_outside_the_atoms_per_formula_unit": 0.02}, "ground_state": {"method": "r²SCAN", "program": "our DFT code", "energy_above_hull_meV_per_atom": 49, "magnetic_order": "none"}, "notes_on_the_results": {"notes": ["The density has maxima away from the nuclei, whose 0.02 electrons per formula unit belong to no atom."]}, "run_times": {"this_property": ["Our DFT code, r²SCAN single point with Bader charges (9 atoms, 320 k-points): 37 s on 4 vCPUs (AMD EPYC)."]}}